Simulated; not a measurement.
{"formula": "ZnTi6N4", "space_group": "Cmcm", "property": "surface energy and work function", "of": {"face": "(1 3 0)", "terminations": ["2 Zn, with 3 Ti at 0.23 Å beneath it as cut", "3 Ti, with 2 N at 0.29 Å beneath it as cut"]}, "method": {"name": "r²SCAN on a slab", "program": "dft", "known_error": "In our r²SCAN tests, work functions were 0.2 eV too low on average and up to 0.7 (37 faces of 16 crystals), and five elements' mean surface energies within 21% of measurement; compounds' are untested."}, "notes": ["The surface stress is rough: in our test on one face of a metal, it went from 0.8 to 1.9 N/m with the mesh and the thickness.", "The slab's two sides differ, so its energy and stress are their means, and any pair of numbers is in the order of the terminations.", "The slab is bare and stoichiometric. A learned potential (PET-OMat) chose its cut and starting positions, from which r²SCAN relaxed it, with its middle held. A reconstruction may have been missed, and no other thickness was tried."], "values": {"mean_surface_energy_J_per_m2": 1.92, "work_function_eV": [3.5, 3.27], "mean_tensile_surface_stress_averaged_over_directions_N_per_m": 3.0, "outer_atoms_move_out_from_slab_middle_A": [{"Zn": {"least": -0.04, "greatest": 0.15}}, {"Ti": -0.1}]}, "structure": {"cell": {"a": 3.057, "b": 10.205, "c": 15.853}, "sites": [["Zn", "4c", 0, 0.1619, 0.25], ["Ti", "4a", 0, 0, 0], ["Ti", "4c", 0, 0.8605, 0.25], ["Ti", "8f", 0, 0.2791, 0.0792], ["Ti", "8f", 0, 0.464, 0.6474], ["N", "8f", 0, 0.0915, 0.6211], ["N", "8f", 0, 0.3619, 0.5395]], "relaxed_in": "r²SCAN", "starting_structure": "a calculated one from the Alexandria database", "slab": {"atoms": 110, "thickness_A": 11.4, "surface_cell": {"a": 6.86, "b": 15.85, "gamma": 90.0}}}, "ground_state": {"method": "r²SCAN", "program": "dft", "energy_above_hull_meV_per_atom": 25, "magnetic_order": "none"}, "notes_on_the_results": {"notes": ["The cut breaks 38.6 Ti–Ti (2.82 to 3.22 Å), 14.7 Ti–N (2.05 to 2.19 Å) and 10.1 Zn–Ti (2.54 to 3.08 Å) bonds per nm², for the two new faces together.", "Another cut of this face gives 1.75 J/m²."]}, "run_times": {"this_property": ["The learned potential PET-OMat, first guess at the structure, which DFT may not use (22 atoms): 8 s on 4 vCPUs (AMD EPYC).", "The learned potential PET-OMat, screening and relaxations of candidate slabs, 4 runs: from 46 s (at most 200 atoms, 1 face) to 2.3 min (at most 112 atoms, 13 faces) on 16 vCPUs, summing to 5.6 min.", "r²SCAN relaxation in a fixed cell (110 atoms, 18 k-points, cell with vacuum, 8 steps): 14 s on one H100 GPU.", "r²SCAN relaxation in a fixed cell (110 atoms, 18 k-points, cell with vacuum, 5 steps): 3.1 min on 16 vCPUs (AMD EPYC).", "r²SCAN single point (110 atoms, 32 k-points, cell with vacuum): 10 s on one H100 GPU.", "r²SCAN single point, 2 runs (22 atoms): 1.8 min (928 k-points) and 5.8 min (990 k-points) on 4 vCPUs.", "r²SCAN single point (110 atoms, 32 k-points, cell with vacuum): 2.9 min on 16 vCPUs (AMD EPYC).", "r²SCAN relaxation in a fixed cell, 2 runs (cell with vacuum): 2.2 min (22 atoms, 84 k-points, 7 steps) and 2.4 min (66 atoms, 36 k-points, 5 steps) on 16 vCPUs (Intel Xeon).", "r²SCAN single point, 3 runs: from 35 s (22 atoms, 936 k-points) to 2.9 min (66 atoms, 72 k-points, cell with vacuum) on 16 vCPUs, summing to 5.6 min.", "Together these used 6.3 vCPU-hours and 24 s of an H100.", "These runs were for 4 cuts of its faces together."]}}